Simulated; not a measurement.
{"formula": "La3ZnAlS7", "space_group": "P6_3", "property": "band gap under pressure", "method": {"name": "r²SCAN, from cells of slightly less and more volume with the shape and atoms relaxed, at 0 K", "program": "dft", "known_error": "In our tests of r²SCAN on nine mostly stiff crystals without moments, the gap's dE/d ln V was on average 1.0 eV from the measured one and its dE/dP 7 meV per GPa, though a soft crystal's error per GPa can be many times that."}, "notes": ["The remaining notes are on the crystal's structure and ground state.", "The gap in r²SCAN is typically 20 to 30% too narrow, by our tests."], "caution": "The crystal's structure or ground state is in some doubt; see the notes after the results.", "values": {"gap_slope_with_pressure_meV_per_GPa": -41.5, "gap_slope_with_log_volume_eV": 2.4, "least_direct_gap_slope_with_log_volume_eV": 2.35, "hydrostatic_bulk_modulus_GPa": 57.7}, "structure": {"cell": {"a": 10.277, "c": 6.118}, "sites": [["La", "6c", 0.1377, 0.3752, 0], ["Zn", "2a", 0, 0, 0.0635], ["Al", "2b", "1/3", "2/3", 0.4189], ["S", "2b", "1/3", "2/3", 0.7827], ["S", "6c", 0.0927, 0.2486, 0.5334], ["S", "6c", 0.1037, 0.5831, 0.2723]], "relaxed_in": "r²SCAN", "starting_structure": "a calculated one from the Materials Project"}, "ground_state": {"method": "r²SCAN", "program": "dft", "energy_above_hull_meV_per_atom": 7, "band_gap_eV": 2.72, "magnetic_order": "none"}, "notes_on_the_results": {"notes": ["With 2% less and more volume (steps of 0.02 in ln V), and the shape and atoms relaxed, the pressure changes by +1.24 and −1.07 GPa, which is a bulk modulus of 57.7 GPa. Each 1% of volume changes a by 0.21% and c by 0.59%.", "The r²SCAN gap changes by −46 meV when squeezed and by +50 meV when stretched, so dE/d ln V is 2.40 eV and dE/dP is −41.5 meV per GPa.", "The least direct gap changes by −50 meV when squeezed and by +44 meV when stretched, so its dE/d ln V is 2.35 eV and its dE/dP is −40.6 meV per GPa.", "The remaining notes are on the crystal's structure and ground state.", "The crystal's relaxation moved far from the starting structure."]}, "run_times": {"this_property": ["r²SCAN relaxation in a fixed cell, 7 runs (24 atoms, 96 k-points): from 16 s (2 steps) to 40 s (5 steps) on 16 vCPUs (AMD EPYC), summing to 3.5 min.", "r²SCAN single point with band energies, 3 runs (24 atoms, 36 k-points, bands at 35 k-points): 16 to 26 s each on 16 vCPUs (AMD EPYC), summing to 62 s.", "Together these used 73 vCPU-minutes."]}}